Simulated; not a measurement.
{"formula": "Cu2Cr2O7", "space_group": "Fdd2", "property": "magnetocrystalline anisotropy and orbital moments", "method": {"name": "r²SCAN with spin–orbit coupling, by second variation with a local stand-in for r²SCAN's exchange–correlation kernel in the spins' response", "program": "dft", "known_error": "On insulators with first-row d³ or high-spin d⁵ ions in our tests, it missed the measured anisotropy by up to 0.35 meV per magnetic atom."}, "notes": ["The finest k-mesh has 1,176 points, with 151 empty bands and a smearing of 0.1 eV.", "In the calculated order, spins are parallel out to 3.14 Å, and opposed in all of the Cr–Cu pairs at 3.26 Å and in none of the Cr–Cr pairs at 3.28 Å. The real crystal's pattern can be another.", "An element's sites are numbered as they come in the structure.", "The remaining notes are on the crystal's structure and ground state.", "In our tests on ten oxides and oxychlorides of divalent Cu, the gap in r²SCAN with a U missed measured ones by 0.4 eV on average, and was from 1.0 too narrow to 0.4 too wide.", "r²SCAN+U can choose the wrong magnetic order, or give one to a crystal that really has none."], "caution": "Some of these results are doubtful; see the notes after them.", "structure": {"cell": {"a": 8.2, "b": 20.392, "c": 6.447}, "sites": [["Cu", "16b", 0.1021, 0.0822, 0], ["Cr", "16b", 0.0965, 0.3017, 0.7405], ["O", "8a", 0, 0, 0.405], ["O", "16b", 0.075, 0.3529, 0.5284], ["O", "16b", 0.067, 0.2439, 0.273], ["O", "16b", 0.0822, 0.089, 0.7001]], "relaxed_in": "r²SCAN+U (U = 3 eV on Cu and 1 eV on Cr)", "starting_structure": "a guess, made by putting other elements into another crystal's structure, and relaxing or resizing it with learned potentials"}, "values": {"anisotropy_constant_MJ_per_m3": null}, "ground_state": {"method": "r²SCAN+U", "program": "dft", "energy_above_hull_meV_per_atom": 62, "magnetic_order": "ferrimagnetic"}, "notes_on_the_results": {"notes": ["None of the figures below is given as a value, since r²SCAN loses the gap that the crystal has in its ground state.", "Spin–orbit coupling is added to the collinear state by second variation. In r²SCAN the spin moments within atomic spheres are Cu 0.50, Cr −0.59, O1 0.05, O2 0.11, O3 0.07, O4 0.06 μB. This calculation leaves out the U, so its moments and gap differ from the ground state's. The magnetic atoms are taken to be those of Cu and Cr.", "The easiest direction comes out as c. Spins along b cost 0.067 meV per magnetic atom more, and along a, the hardest, 0.122. The barrier between the first two is K = 0.317 MJ/m³, to within about 0.013 from the k-points and their smearing.", "Orbital moments within atomic spheres, in second variation, with the spins along c and then along b, and positive where parallel to the atom's spin: Cu 0.024 and 0.040; Cr −0.011 and −0.010 μB."]}, "run_times": {"this_property": ["r²SCAN single point with force-theorem magnetic anisotropy, 3 runs (22 atoms, spin-polarised): from 91 s (75 k-points) to 9.9 min (147 k-points, 1,176-point k-mesh for the non-self-consistent bands) on 16 vCPUs (AMD EPYC), summing to 13 min.", "pymatgen, Ewald sums of magnetic dipoles: 3 s on 4 vCPUs (AMD EPYC).", "Together these used 3.6 vCPU-hours."]}}